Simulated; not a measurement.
{"formula": "La8RhAu5", "space_group": "I-4", "property": "relaxed structure and formation energy", "method": {"name": "r²SCAN", "program": "our DFT code", "known_error": "On alloys and other crystals with few anions or none in our tests, it missed measured formation enthalpies by 0.05 eV per atom and volumes by 1.5% on average. Its competing phases and elements may have used any of our builds. Put on one zero, their energies agreed within 0.13 meV per atom in nine of ten, but about one magnetic run in fifty ended in another state."}, "notes": ["A learned potential took the relaxation's first steps, and DFT finished it. No distortion of lower symmetry was looked for, except any that an order of spins or orbitals brings, so the crystal may be unstable against one.", "The values with spin–orbit coupling rest on a further run, with no atom moved. All the others leave it out. In our tests on six compounds, our DFT code and VASP differed by 0.01 eV per atom on average in the coupling's effect on the formation energy.", "The hull is built from a list of measured and predicted phases of these elements, in the same method. Most of those were relaxed by a learned potential and then loosely by DFT, which in a few left the potential's cell as it was.", "In our tests the cohesive energies of 22 transition metals missed by 0.4 eV per atom on average, and a compound carries its elements' errors in proportion.", "The states at the Fermi level are averaged over about 0.1 eV.", "A label such as La1 counts that element's sites, in the structure's order.", "The formation energy is relative to double hcp La, fcc Rh and fcc Au.", "Our list of phases has no other structure of this formula, so none was compared."], "structure": {"cell": {"a": 9.202, "c": 9.573}, "sites": [["La", "8g", 0.0585, 0.1827, 0.3097], ["La", "8g", 0.0632, 0.2923, 0.9434], ["Rh", "2a", 0, 0, 0], ["Au", "2c", 0, 0.5, 0.25], ["Au", "8g", 0.1171, 0.2539, 0.6225]], "relaxed_in": "r²SCAN", "before_relaxation": {"source": "a calculated one from the Alexandria database", "space_group": "I-4", "cell": {"a": 9.237, "c": 9.561}, "sites": [["La", "8g", 0.0595, 0.1819, 0.3088], ["La", "8g", 0.0644, 0.2933, 0.9445], ["Rh", "2a", 0, 0, 0], ["Au", "2c", 0, 0.5, 0.25], ["Au", "8g", 0.1161, 0.2542, 0.6228]]}}, "values": {"formation_energy_eV_per_atom": -0.735, "energy_above_hull_meV_per_atom": 56, "cohesive_energy_eV_per_atom": 4.59, "band_gap_eV": 0.0, "states_at_fermi_level_per_eV_per_atom": 1.23, "unenhanced_sommerfeld_coefficient_mJ_per_K2_per_mol_of_atoms": 2.9, "density_g_per_cm3": 9.01, "volume_Å3_per_atom": 28.95, "magnetic_order": "none", "formation_energy_with_spin_orbit_eV_per_atom": -0.761, "band_gap_with_spin_orbit_eV": 0.0, "states_at_fermi_level_with_spin_orbit_per_eV_per_atom": 1.15, "dimensions_of_bonding": 3, "is_polar": false, "nearest_neighbours_Å": {"La–Rh": 2.8, "La–Au": 3.01}, "neighbours": {"La1": "5 Au at 3.01 to 3.53 Å, 1 Rh at 3.45 Å and 4 La at 3.53 to 3.95 Å", "La2": "1 Rh at 2.80 Å, 5 Au at 3.03 to 3.55 Å and 8 La at 3.65 to 4.18 Å", "Rh": "8 La (4 at 2.80 and 4 at 3.45 Å)", "Au1": "8 La (4 at 3.02 and 4 at 3.55 Å)", "Au2": "8 La at 3.01 to 3.53 Å"}, "lowest_mixture_of_other_formulas": [{"formula": "La5RhAu2", "space_group": "Pnma", "share_of_atoms": 0.571, "formation_energy_eV_per_atom": -0.709, "structure_is_by_analogy": true}, {"formula": "LaAu", "space_group": "Cmcm", "share_of_atoms": 0.429, "formation_energy_eV_per_atom": -0.9, "structure_is_from": "the Materials Project"}], "energy_above_that_mixture_meV_per_atom": 56}, "notes_on_the_results": {"notes": ["No lower state came from starting with parallel or opposed spins."]}, "run_times": {"relaxation_and_ground_state": ["The learned potential PET-MAD, first guess at the structure, which DFT may not use (14 atoms): 12 s on 4 vCPUs (AMD EPYC).", "Our DFT code, r²SCAN single point, 2 runs (14 atoms): 41 s (96 k-points, light settings) and 69 s (3×3×3 k-mesh, spin-polarised) on 4 vCPUs (Intel Xeon).", "Our DFT code, r²SCAN single point, 15 runs: from 15 s to 64 s (both of those: 14 atoms, 96 k-points, spin-polarised, light settings) on 16 vCPUs, summing to 7.5 min.", "Our DFT code, r²SCAN relaxation (14 atoms, 96 k-points, 5 steps): 19 s on 16 vCPUs (AMD EPYC).", "Our DFT code, r²SCAN single point with band energies (14 atoms, 108 k-points, bands at 89 k-points): 32 s on 16 vCPUs (AMD EPYC).", "Our DFT code, r²SCAN single point with density of states (14 atoms, 4×4×4 k-mesh, 8×8×8 k-mesh for the density of states): 24 s on 16 vCPUs (AMD EPYC).", "Our DFT code, r²SCAN+SOC single point with density of states (14 atoms, 4×4×4 k-mesh, 8×8×8 k-mesh for the density of states): 2.1 min on 16 vCPUs (AMD EPYC).", "Together these used 3.0 vCPU-hours."]}}